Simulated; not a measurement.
{"formula": "Cs3HgMn2Cl9", "space_group": "R-3m", "property": "refractive index and optical absorption", "method": {"name": "r²SCAN+U+rVV10 by independent particles, moved to HSE06's gap, without excitons, local fields, phonons or spin–orbit coupling", "program": "dft", "known_error": "We have no test on magnets, and in our tests on 54 other crystals with direct gaps over 1.2 eV, it missed the refractive index measured below the gap by 3% on average."}, "notes": ["In a magnet one shift for all transitions is crude, and those within an ion's own shell, which colour many such crystals, are missing. If p, d or f levels of Hg form a band edge, spin–orbit coupling mixes them, which can brighten a weak or forbidden transition, though not one that parity forbids, and can shrink the spread between polarisations.", "The onsets share the error of HSE06's gap. We have no test on such magnets, and in our tests on 44 magnetic insulators of 3d metals HSE06 missed the measured gap by 0.7 eV on average.", "The remaining notes are on the crystal's structure and ground state.", "In our tests on five chlorides and bromides, the gap in r²SCAN with a U was up to 1.5 eV too narrow.", "r²SCAN+U+rVV10 can choose the wrong magnetic order, or give one to a crystal that really has none."], "values": {"refractive_index_at_long_wavelengths": 1.79, "electronic_permittivity": 3.2, "refractive_index_at_589_nm": 1.82, "refractive_index_at_589_nm_by_polarisation": {"across c": 1.81, "along c": 1.84}, "birefringence_at_long_wavelengths": 0.021, "birefringence_at_589_nm": 0.022, "abbe_number": 35, "onset_of_direct_absorption_at_1_per_μm_eV": 4.33, "onset_above_band_gap_eV": 0.53, "onset_of_direct_absorption_at_10_per_μm_eV": 5.25, "direct_absorption_at_589_nm_per_μm": 0, "efficiency_of_an_ideal_solar_cell_0.5_μm_thick_by_direct_absorption_percent": 0.0}, "structure": {"cell": {"a": 7.252, "c": 27.785}, "sites": [["Cs", "3a", 0, 0, 0], ["Cs", "6c", 0, 0, 0.2207], ["Hg", "3b", 0, 0, 0.5], ["Mn", "6c", 0, 0, 0.3839], ["Cl", "9e", 0.5, 0, 0], ["Cl", "18h", 0.164, 0.836, 0.5606]], "relaxed_in": "r²SCAN+U+rVV10 (U = 1.7 eV on Mn)", "starting_structure": "a calculated one, made by putting other elements into a structure from the Materials Project or the Crystallography Open Database and relaxing it with the learned potential PET-OMat"}, "ground_state": {"method": "r²SCAN+U+rVV10", "program": "dft", "energy_above_hull_meV_per_atom": 9, "magnetic_order": "antiferromagnetic"}, "notes_on_the_results": {"notes": ["Every transition is moved up by 0.85 eV, which makes the least direct gap 3.80 eV, as in HSE06. That is also its band gap.", "The transition across r²SCAN+U+rVV10's least direct gap, at Γ, is weak: its Kane energy 2|p|²/m is 0.03 eV, as a mean over polarisations (0.04 across c and 0.00 along c). That is summed over the 2 transitions within about 0.03 eV of the lowest. The first transition at that point whose mean Kane energy is 1 eV or more lies 0.93 eV higher.", "Direct absorption that is under 1 per μm, but can still matter in a thick piece, begins at the least direct gap of 3.80 eV.", "Some polarisation reaches 1 per μm at 4.17 eV, and at 4.44 eV all of them do, a spread of 0.27 eV. By axis, it is first reached at 4.17 eV across c and 4.44 eV along c.", "Up to 11 eV, the mean ε₂, smoothed by 0.1 eV, has peaks of 2.3 at 6.7 eV, 2.2 at 7.5 eV, 3.7 at 8.7 eV and 3.6 at 10.3 eV."]}, "run_times": {"this_property": ["HSE06 single point with band energies (15 atoms, 25 k-points, bands at 3 k-points, spin-polarised): 1.7 min on 16 vCPUs (Intel Xeon).", "r²SCAN+U+rVV10 single point with independent-particle optics (15 atoms, 108 k-points, 155 bands, k·p interpolation between the k-points, spin-polarised): 87 s on 16 vCPUs (Intel Xeon).", "r²SCAN+U+rVV10 single point with independent-particle optics (15 atoms, 108 k-points, 1 k-point for the optics, 43 empty bands, spin-polarised): 55 s on 16 vCPUs (Intel Xeon).", "Together these used 65 vCPU-minutes."]}}